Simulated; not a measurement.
{"formula": "Ni8AlGe2", "space_group": "C2/m", "property": "Bader charges", "method": {"name": "r²SCAN, with Bader's analysis of the density", "program": "our DFT code", "known_error": "In our tests on over 100 crystals, our DFT code's and VASP's mean charges of an element differed by 0.01 e in the median, and by about 0.3 e at most, in perchlorates, where our DFT code's match a calculation with all the electrons."}, "notes": ["Sites are numbered by element in the order of the structure's list, and are given only where an element's atoms differ by 0.05 e or more.", "A Bader charge is not an oxidation state: in a salt it's usually smaller, and in an alloy it also counts how the atoms share the space.", "Our own script averages the atoms' charges, and gives any maximum of the density on a bond between two like atoms of a non-metal or metalloid to those atoms.", "Electrons between the atoms, as in an electride, count as an atom's unless the density has a maximum there."], "values": {"mean_charges_e": {"Ni": -0.29, "Al": 1.95, "Ge": 0.17}, "charges_of_unlike_sites_e": {"Ni1": -0.22, "Ni2": -0.31, "Ni3": -0.24, "Ni4": -0.38}, "mean_basin_volumes_Å3": {"Ni": 11.7, "Al": 5.5, "Ge": 12.5}}, "structure": {"cell": {"a": 12.778, "b": 3.618, "c": 5.692, "beta": 109.43}, "sites": [["Ni", "4i", 0.0914, 0, 0.4628], ["Ni", "4i", 0.1757, 0, 0.9213], ["Ni", "4i", 0.3504, 0, 0.7847], ["Ni", "4i", 0.4631, 0, 0.2684], ["Al", "2a", 0, 0, 0], ["Ge", "4i", 0.289, 0, 0.333]], "relaxed_in": "r²SCAN", "starting_structure": "a calculated one from the Alexandria database"}, "ground_state": {"method": "r²SCAN", "program": "our DFT code", "energy_above_hull_meV_per_atom": 76, "magnetic_order": "none"}, "notes_on_the_results": {"notes": ["The remaining notes are on the crystal's structure and ground state.", "Another structure of this formula, one from Alexandria in space group Immm, lies 28 meV per atom below the crystal."]}, "run_times": {"this_property": ["Our DFT code, r²SCAN single point with Bader charges (11 atoms, 768 k-points): 52 s on 16 vCPUs (Intel Xeon)."]}}